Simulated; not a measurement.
{"formula": "Ca2CeN2", "space_group": "R-3m", "property": "electric field gradients and quadrupole couplings", "method": {"name": "r²SCAN+rVV10", "program": "dft", "known_error": "In our tests on 74 crystals, none a known magnet or with a U, 83 quadrupole couplings lay typically 10% from the measured ones, but small ones can be far off, and in four salts with nearly degenerate d orbitals Fe's Mössbauer splittings were mostly 1.6 to 3 times too large."}, "notes": ["The gradients are for atoms at rest. Vzz is the tensor's principal value of largest size. A coupling is the size of eQVzz/h, for the isotope's tabulated quadrupole moment Q (Stone, IAEA, INDC(NDS)-0833, 2021).", "Spin–orbit coupling is left out, which can move the gradients at and beside Ce. In our tests it moved some heavy elements' by next to nothing, and Bi's in Bi₂Se₃ by over half.", "The gradients are those of the magnetic state, whose order, uneven filling of the orbitals or slight distortion can give a site a gradient or an asymmetry that the structure's symmetry forbids. Where it makes a site's atoms differ, the largest is given. An NQR line leaves out the hyperfine field of that order, which would split it.", "The remaining notes are on the crystal's structure and ground state.", "r²SCAN leaves the 4f electron of trivalent Ce at the Fermi level, which can make an insulator a metal. A partly filled 4f shell has several states in r²SCAN, and a calculation can end in one that is up to 0.1 eV per atom above the lowest.", "r²SCAN+rVV10 can give a metal moments that are too large, or that the real one lacks, and can choose the wrong order."], "caution": "Some of these results are doubtful; see the notes after them.", "structure": {"cell": {"a": 3.581, "c": 27.538}, "sites": [["Ca", "6c", 0, 0, 0.2326], ["Ce", "3a", 0, 0, 0], ["N", "6c", 0, 0, 0.3842]], "relaxed_in": "r²SCAN+rVV10", "starting_structure": "a calculated one from the Alexandria database"}, "values": {"sites": {"Ca": {"Vzz_1e21_V_per_m2": -1.48, "asymmetry": 0.0, "isotope": "43Ca", "quadrupole_coupling_size_MHz": 1.46, "highest_NQR_line_MHz": 0.312}, "Ce": {"Vzz_1e21_V_per_m2": null}, "N": {"Vzz_1e21_V_per_m2": 0.6, "asymmetry": 0.0, "Vzz_axis": "along c", "isotope": "14N", "quadrupole_coupling_size_MHz": 0.295, "highest_NQR_line_MHz": 0.221}}}, "ground_state": {"method": "r²SCAN+rVV10", "program": "dft", "energy_above_hull_meV_per_atom": 6, "magnetic_order": "ferromagnetic", "kind_of_order_is_decided_in_this_method": false}, "notes_on_the_results": {"notes": ["In 10²¹ V/m², Vzz comes out as +4.23 (asymmetry 0.00) at Ce. That isn't given as a value, since the f shell may be partly filled, and this calculation can't be relied on for which of its orbitals are filled.", "By Löwdin's projections, N's p orbital along the axis of Vzz holds 1.40 electrons, and the two across it 1.41 each on average. These counts move charge from anions to cations, so they compare only between sites with like neighbours, and to about 0.03 electron. In our tests an imbalance of under 0.2 electron followed the gradient poorly.", "At Ca, a coarser mesh of k-points may change the gradient by up to a quarter, or by 0.04 × 10²¹ V/m² where it is small.", "The remaining notes are on the crystal's structure and ground state.", "The magnetic order is undecided, since the lowest states are too close to rank with confidence."]}, "run_times": {"this_property": ["r²SCAN+rVV10 single point with electric field gradients, 2 runs (5 atoms, spin-polarised): 58 s (2,700 k-points) and 2.2 min (5,184 k-points) on 16 vCPUs (Intel Xeon).", "r²SCAN+rVV10 single point (5 atoms, 968 k-points, spin-polarised): 7.6 min on 4 vCPUs (Intel Xeon).", "Together these used 81 vCPU-minutes."]}}